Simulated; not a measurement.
{"formula": "Ba3NbAs3O", "space_group": "Pnma", "property": "electronic permittivity and Born charges", "method": {"name": "HSE06 perturbation theory, with the ions held, on the structure from r²SCAN+rVV10", "program": "dft", "known_error": "In our tests of HSE06 on 19 crystals without moments, the electronic permittivity was typically 2% from the measured one, and at worst 35% too low."}, "notes": ["The indices and the reflectance, at normal incidence, hold well below the gap and above the vibrations, and the polarisability is by Clausius and Mossotti's relation. A single permittivity is a mean over directions, and the single index and the reflectance follow from the mean electronic permittivity. The principal indices are listed lowest first, and the birefringence is their spread.", "Tensors have x along a and y in the plane of a and b, and a Born tensor is that of the atom at its site's listed position, with a row for each direction of the field. An element's sites are numbered in the structure's order.", "The structure's stability wasn't tested in HSE06.", "The remaining notes are on the crystal's structure and ground state.", "The gap in r²SCAN+rVV10 is typically 20 to 30% too narrow, by our tests."], "caution": "Some of these results are doubtful; see the notes after them.", "structure": {"cell": {"a": 6.746, "b": 11.124, "c": 13.497}, "sites": [["Ba", "4c", 0.2232, 0.25, 0.1265], ["Ba", "8d", 0.2438, 0.5461, 0.3683], ["Nb", "4c", 0.1607, 0.25, 0.5454], ["As", "4c", 0.2241, 0.25, 0.3659], ["As", "8d", 0.2361, 0.5553, 0.117], ["O", "4c", 0.3838, 0.25, 0.9463]], "relaxed_in": "r²SCAN+rVV10", "starting_structure": "a calculated one from the Materials Project"}, "values": {"electronic_permittivity": 6.77, "refractive_index": 2.6, "principal_refractive_indices": [2.389, 2.655, 2.747], "birefringence": 0.358, "reflectance_below_the_gap": 0.198, "electronic_polarisability_Å3_per_formula_unit": 39.8, "electronic_permittivity_tensor": [[5.71, 0, 0], [0, 7.54, 0], [0, 0, 7.05]], "born_charges_e": [{"site": "Ba1", "mean": 3.02, "tensor": [[2.78, 0, -0.46], [0, 3.44, 0], [-0.13, 0, 2.85]]}, {"site": "Ba2", "mean": 2.44, "tensor": [[2.65, -0.42, -0.28], [-0.1, 2.3, -0.56], [-0.12, -0.22, 2.36]]}, {"site": "Nb", "mean": 2.45, "tensor": [[1.45, 0, 0.14], [0, 3.51, 0], [-0.04, 0, 2.4]]}, {"site": "As1", "mean": -2.68, "tensor": [[-1.83, 0, 0.12], [0, -1.98, 0], [0.24, 0, -4.24]]}, {"site": "As2", "mean": -2.73, "tensor": [[-2.01, -0.31, 0.1], [-0.59, -3.94, 0.92], [0.21, 1.17, -2.23]]}, {"site": "O", "mean": -2.21, "tensor": [[-3.69, 0, -0.01], [0, -1.68, 0], [-0.15, 0, -1.27]]}]}, "ground_state": {"method": "r²SCAN+rVV10", "program": "dft", "energy_above_hull_meV_per_atom": 0, "magnetic_order": "none"}, "notes_on_the_results": {"notes": ["Those differ slightly, which adds to the error of any difference between the runs, and can by itself fail a check.", "The field's k-mesh was a little too coarse. So HSE06's response is corrected by two thirds of the change that r²SCAN shows from that mesh to a converged one, since HSE06's electronic permittivity changed by about that share in our tests. Uncorrected, the mean electronic permittivity is 6.62.", "Where the gap without exact exchange is narrow or closed, as it is here, HSE06's electronic permittivity can be far off."]}, "run_times": {"this_property": ["HSE06 single point (32 atoms, 8 k-points): 75 s on 16 vCPUs (AMD EPYC).", "HSE06 DFPT permittivity and Born charges with their ground state (32 atoms, 8 k-points): 7.0 h on 32 vCPUs (AMD EPYC).", "r²SCAN DFPT permittivity and Born charges with their ground state (32 atoms, 8 k-points): 11 min on 16 vCPUs (AMD EPYC).", "r²SCAN DFPT permittivity and Born charges with their ground state (32 atoms, 24 k-points, further k-points of its own for the field's response): 79 s on 16 vCPUs (AMD EPYC).", "Together these used 227 vCPU-hours."]}}